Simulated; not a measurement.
{"formula": "Y4Pt3Ga16", "space_group": "P4/mmm", "property": "orbital make-up of the electronic states", "method": {"name": "r²SCAN, with Löwdin's projections of the states", "program": "our DFT code", "known_error": "In our tests on 61 crystals, our DFT code and VASP agreed within 0.05 eV on a centre and 1 point on a share nine times in ten, but another choice of orbitals often changes a share by 10 to 60% of itself, and typically moves a centre by 0.1 eV, or by 0.3 for an early metal's d and 0.7 for a metal's p."}, "notes": ["Our DFT code projects the states on free atoms' orbitals, made orthogonal by Löwdin's method, and our own script averages over energy, so counts and shares are approximate.", "A shell's centre is the mean energy of the middle 80% of its filled states, over all its element's atoms, and its marks are the means around their 10% and 90% points. Its count includes its share of the bonds, so a formally empty shell has one too.", "Energies are from the Fermi level, and states are counted down to −12 eV, or −17 for Y 4d, Ga 4s and Ga 4p. A shell may have gaps between its marks, so its centre is a mean and needn't be a level. Weight in a distant band can pull a mark far out, and the centre too.", "Densities of states are of both spins, and are converged to about 5%, except beside narrow peaks and in dips. Those at the Fermi level are averaged over about 0.1 eV, so beside a steep edge they take in its tail.", "The rest of the states lies in shells that aren't named, such as most elements' outer s, or in no orbital, as between the atoms. Most metals' empty p shells aren't projected on, so their neighbours' counts and shares take in part of that weight.", "The d shell of Y is wide enough to take in part of the neighbours' states, so its weight in the filled states and at the Fermi level can be too high.", "These states are calculated without spin–orbit coupling, which would split Pt 5d."], "values": {"filled_shells": {"Y 4d": {"electrons_per_atom": 2.3, "centre_eV": -3.15, "lower_mark_eV": -7.5, "upper_mark_eV": -0.7}, "Pt 5d": {"electrons_per_atom": 8.9, "centre_eV": -4.56, "lower_mark_eV": -6.4, "upper_mark_eV": -2.7}, "Ga 4s": {"electrons_per_atom": 1.1, "centre_eV": -6.99, "lower_mark_eV": -10.2, "upper_mark_eV": -2.6}, "Ga 4p": {"electrons_per_atom": 2.1, "centre_eV": -3.94, "lower_mark_eV": -8.6, "upper_mark_eV": -1.1}}, "states_at_the_fermi_level_per_eV_per_atom": 0.22, "mean_states_per_eV_per_atom_in_ranges_from_the_fermi_level": {"−1.5 to 0 eV": 0.27, "−0.3 to 0 eV": 0.24, "0 to 0.3 eV": 0.25, "0 to 1.5 eV": 0.36}, "shares_at_the_fermi_level_percent": {"Ga 4p": 44, "Ga 4s": 22, "Y 4d": 20, "Pt 5d": 9, "the rest": 5}, "states_at_the_fermi_level_per_eV_per_atom_of_its_element": {"Y 4d": 0.25, "Pt 5d": 0.14, "Ga 4s": 0.067, "Ga 4p": 0.14}}, "structure": {"cell": {"a": 6.168, "c": 11.016}, "sites": [["Y", "4i", 0, 0.5, 0.1915], ["Pt", "1a", 0, 0, 0], ["Pt", "2e", 0, 0.5, 0.5], ["Ga", "2g", 0, 0, 0.2324], ["Ga", "2h", 0.5, 0.5, 0.2015], ["Ga", "4j", 0.2915, 0.2915, 0], ["Ga", "8r", 0.2528, 0.2528, 0.3762]], "relaxed_in": "r²SCAN", "starting_structure": "a calculated one from the Alexandria database"}, "ground_state": {"method": "r²SCAN", "program": "our DFT code", "energy_above_hull_meV_per_atom": 0, "magnetic_order": "none"}, "notes_on_the_results": {"notes": ["Within 1.5 eV of the Fermi level the density of states, per eV and atom and averaged over about 0.1 eV, is highest (0.55) at +1.00 eV. Within 1.5 eV of the Fermi level it is lowest (0.18) at −0.50 eV."]}, "run_times": {"this_property": ["Our DFT code, r²SCAN single point with density of states (23 atoms, 144 k-points, 726-point k-mesh for the density of states): 40 s on 16 vCPUs (AMD EPYC)."]}}